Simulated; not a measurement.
{"formula": "Zr2MoGa2", "space_group": "P4/mbm", "property": "optical response and colour of a metal", "method": {"name": "r²SCAN", "program": "dft", "known_error": "In our tests on 21 metals, its reflectance near 633 nm missed the measured one by 4 percentage points in the median, but by 19 to 28 in copper, TiN and AuAl₂, and in an earlier test by 38 in VN."}, "notes": ["The spectrum is that of independent particles, without local fields or spin–orbit coupling. The free electrons' damping isn't calculated, but taken as 0.1 eV. The transitions between bands are smeared by 0.1 eV, and their lifetimes, which would smooth peaks and dips, are left out.", "A reflectance is a flat surface's at normal incidence, and the colour is that of its mirror reflection in daylight. They and ε are means over polarisations. The film is free-standing and has that mean ε, and the sunlight is AM1.5G. The sphere is far smaller than the wavelength, and a value for a range is a mean over photon energy. The dip is the lowest clear local minimum from 390 to 750 nm, and its place is only rough.", "The lowest plasmon is taken as the first energy at which ε₁ rises through zero with an ε₂ under 2, or under 5 if that zero is sharp. The strongest peak of energy loss can lie far higher. Over 8 eV ε₁ often grazes zero, so the plasmon can be many eV wide, and another zero could have counted. Its energy hasn't been tested against measurement."], "structure": {"cell": {"a": 6.975, "c": 3.717}, "sites": [["Zr", "4g", 0.1785, 0.6785, 0], ["Mo", "2b", 0, 0, 0.5], ["Ga", "4h", 0.374, 0.874, 0.5]], "relaxed_in": "r²SCAN", "starting_structure": "a calculated one from the Alexandria database"}, "values": {"unscreened_plasma_energy_of_free_electrons_eV": 4.0, "least_unscreened_plasma_energy_over_polarisations_eV": 3.58, "polarisation_of_plasmon_and_onset": "along c", "lowest_plasmon_eV": 17.57, "interband_onset_eV": null, "reflectance_percent": {"450 nm": 51, "550 nm": 49, "633 nm": 46, "650 nm": 46}, "permittivity_at_633_nm": {"ε1": 9.4, "ε2": 18}, "dip_in_reflectance": {"wavelength_nm": 740, "reflectance_percent": 41}, "interband_ε2": {"0.5 eV": 40, "0.75 eV": 33, "1 eV": 23, "1.25 eV": 25, "1.5 eV": 15, "2 eV": 18, "3 eV": 17, "5 eV": 8.0}, "colour_CIELAB": {"L*": 75, "a*": -2, "b*": -3, "C*": 3}, "sunlight_absorbed_by_an_opaque_piece_percent": 47, "daylight_through_a_10_nm_film_percent": 23, "width_of_hyperbolic_range_eV": 0.0, "absorption_of_a_small_sphere_in_water_um2_per_um3": {"400 to 700 nm": 11, "700 to 1350 nm": 7.0}, "mean_interband_ε2_from_800_to_2500_nm": 27}, "ground_state": {"method": "r²SCAN", "program": "dft", "energy_above_hull_meV_per_atom": 73, "magnetic_order": "none"}, "notes_on_the_results": {"notes": ["The free electrons' plasma energy is 4.00 eV (3.6 across c and 4.7 along c). The plasmon is given for light polarised along c, where the crystal conducts best. That polarisation's ε₁ first rises through zero at 1.57 eV, but with an ε₂ of 11 that is too damped to count as a plasmon. The lowest zero that is sharp, or has little loss, is the plasmon at 17.57 eV.", "Up to 8 eV, the mean ε₂ of the transitions between bands has a local peak of 20 at 2.4 eV. For light polarised along c, the ε₂ of the transitions between bands is already over 1 at 0.3 eV, the lowest energy that is looked at, so no onset is given. A clear window, in which it stays under 1 just above the plasmon, is looked for only where the plasmon lies under 5 eV.", "At 633 nm, by axis, ε is 10 + 21i across c and 7.5 + 12i along c. Depending on the polarisation, it reflects 50% across c and 39% along c, a contrast of 11 points.", "Between 0.5 and 5 eV, a small sphere of it in water absorbs with its most prominent peak at 1.56 eV, where its cross-section for each volume is 11 μm² per μm³ and ε is −0.49 + 11i for the polarisation that absorbs most. By 5 eV that cross-section has risen further, to 53. The sphere's plasmon needs ε₁ near −3.5 and a small ε₂.", "From 3.85 eV to 4.54 eV, ε₁ is negative for one polarisation and positive for another, and that is the widest of several such stretches. But to count as hyperbolic it has to be larger in size than ε₂ in both, and no such range is 0.05 eV wide. Within that stretch it comes nearest at 4.00 eV, where ε is −1.3 + 9.7i across c and 1.4 + 11i along c."]}, "run_times": {"this_property": ["r²SCAN single point with independent-particle optics (10 atoms, 350 k-points, 175-point k-mesh for the optics, 150 bands, k·p interpolation between the k-points): 58 s on 4 vCPUs (AMD EPYC)."]}}